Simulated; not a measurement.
{"formula": "Y2ScAl", "space_group": "P4mm", "property": "plasma frequency and Fermi velocity", "method": {"name": "r²SCAN", "program": "The DFT code and BoltzTraP2 26.3.1", "known_error": "In our tests on 28 metals, its plasma frequencies missed the measured ones by 13% in the median and were mostly too high, most of all in the magnets Fe and FeSn, at 1.7 and 2.6 times the measured."}, "notes": ["BoltzTraP2 interpolated the bands from 270 irreducible k-points. The sums over the Fermi surface are at 300 K, without spin–orbit coupling, averaged over magnetic domains. The plasma frequency is Drude's, unscreened. All electrons are taken to have one mean free path λ, which isn't calculated. Correlations that make electrons heavier are left out.", "These are the figures of the magnetic order that is given, and can change much with that order.", "The remaining notes are on the crystal's structure and ground state.", "r²SCAN can give a metal moments that are too large, or that the real one lacks, and can choose the wrong order."], "caution": "The crystal's structure or ground state is in some doubt; see the notes after the results.", "values": {"plasma_frequency_eV": 2.16, "rms_fermi_velocity_1e5_m_per_s": 2.56, "resistivity_times_mean_free_path_1e-16_ohm_m2": 28.8, "lowest_plasma_frequency_eV": 1.84, "highest_plasma_frequency_eV": 2.31, "resistivity_times_mean_free_path_along_best_axis_1e-16_ohm_m2": 26.0, "resistivity_times_mean_free_path_along_worst_axis_1e-16_ohm_m2": 36.7}, "structure": {"cell": {"a": 3.483, "c": 8.693}, "sites": [["Y", "1a", 0, 0, 0], ["Y", "1b", 0.5, 0.5, 0.3119], ["Sc", "1a", 0, 0, 0.5846], ["Al", "1b", 0.5, 0.5, 0.7747]], "relaxed_in": "r²SCAN", "starting_structure": "a calculated one from the Alexandria database"}, "ground_state": {"method": "r²SCAN", "program": "dft", "energy_above_hull_meV_per_atom": 66, "magnetic_order": "antiferromagnetic"}, "notes_on_the_results": {"notes": ["The plasma frequency is 2.31 eV in the ab plane and 1.84 along c, with a root mean square of 2.16. On their own k-mesh, these sums have 0.72 states per eV and atom at the Fermi level.", "The resistivity times λ is 26.0 × 10⁻¹⁶ Ω m² in the ab plane and 36.7 along c, with a harmonic mean of 28.8.", "The remaining notes are on the crystal's structure and ground state.", "Another structure of this formula, one from Alexandria in space group Imm2, lies 24 meV per atom below the crystal."]}, "run_times": {"this_property": ["r²SCAN single point with band energies, 3 runs (8 atoms, 980 k-points, spin-polarised): from 1.9 min (bands at 270 k-points) to 2.4 min (bands at 104 k-points) on 16 vCPUs (Intel Xeon), summing to 6.4 min.", "BoltzTraP2, band interpolation and Boltzmann transport, 2 runs (8 atoms, 12 bands): 3 s (270 irreducible k-points) and 4 s (104 irreducible k-points) on 4 vCPUs (AMD EPYC).", "Together these used 1.7 vCPU-hours."]}}